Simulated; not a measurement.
{"formula": "KMnVBr6", "space_group": "C2/c", "property": "magnetic ordering temperature, exchange couplings and magnons", "method": {"name": "r²SCAN+U+rVV10 (U = 1.7 eV on Mn and 1 eV on V) fit to collinear orders' energies, with a classical Monte Carlo", "program": "The DFT code and UppASD 6.0.2", "known_error": "On oxides and fluorides with a U it was mostly too low, and came within a quarter of the measured ordering temperature for 7 of 9 in our first test but only 1 of 11 in a second, where it gave 0.1 to 2 times the measured one, and it was far too high for a ferromagnetic iodide."}, "notes": ["These values belong to the calculated collinear order, which may well not be the real one, and another order would have others.", "The couplings are from the energies of collinear orders, with the relaxed crystal held. 16 runs were made, in cells of up to 36 atoms. The k-meshes have 8 to 16 points.", "The Curie–Weiss temperature is much rougher than an ordering temperature, and can have the wrong sign where couplings compete.", "A coupling's neighbours are the number of such pairs that an atom of its first site has, on average.", "With a U the couplings and magnons may still be too strong. Classical spins order too low, which can hide that in the temperature.", "The remaining notes are on the crystal's structure and ground state.", "In our tests on five chlorides and bromides, the gap in r²SCAN with a U was up to 1.5 eV too narrow.", "r²SCAN+U+rVV10 can choose the wrong magnetic order, or give one to a crystal that really has none.", "With a U, an order of the d orbitals can distort a crystal far more than it really does."], "caution": "Some of these results are doubtful; see the notes after them.", "values": {"curie_temperature_K": 8.3, "mean_field_temperature_K": 24, "curie_weiss_temperature_K": 16, "model_keeps_the_order": true, "magnon_bandwidth_meV": 8.9, "mean_spins_with_what_they_induce_μB": {"Mn": 5.0, "V": 2.0}, "chief_couplings": [{"pair": "Mn–V", "distance_Å": 3.91, "neighbours": 2, "J_meV": 2.01}, {"pair": "Mn–V", "distance_Å": 3.94, "neighbours": 1, "J_meV": 2.34}, {"pair": "V–V", "distance_Å": 6.79, "neighbours": 2, "J_meV": -0.16}, {"pair": "V–V", "distance_Å": 6.79, "neighbours": 4, "J_meV": 0.07}, {"pair": "Mn–Mn", "distance_Å": 6.79, "neighbours": 4, "J_meV": -0.07}]}, "structure": {"cell": {"a": 6.787, "b": 11.765, "c": 13.936, "beta": 90.49}, "sites": [["K", "4a", 0, 0, 0], ["Mn", "4e", 0, 0.3333, 0.25], ["V", "4e", 0, 0.668, 0.25], ["Br", "8f", 0.1247, 0.4931, 0.8586], ["Br", "8f", 0.1752, 0.1891, 0.8576], ["Br", "8f", 0.1948, 0.181, 0.3569]], "relaxed_in": "r²SCAN+U+rVV10 (U = 1.7 eV on Mn and 1 eV on V)", "starting_structure": "a calculated one from the Alexandria database"}, "ground_state": {"method": "r²SCAN+U+rVV10", "program": "dft", "energy_above_hull_meV_per_atom": 30, "magnetic_order": "ferromagnetic", "kind_of_order_is_decided_in_this_method": false}, "notes_on_the_results": {"notes": ["They are fitted to E = −Σ J e·e over pairs of unit vectors, so a positive J favours parallel spins. There are 7 couplings, out to 7.0 Å, which take in those of longer bonds. Of the couplings, 2 are too small to tell from none, and taken as none. The fit misses the energies by 0.05 meV per spin, where those energies span 6.5 meV per spin.", "All of one atom's couplings add up to: Mn +6.09, V +6.31 meV.", "In the model this order is stable against every small turn, so no spiral, canting or other order lies lower.", "In one direction its order has next to no stiffness, since its layers or chains are hardly coupled or since couplings cancel, and a lone layer or chain of such spins never quite orders. So the Monte Carlo's figure is only an estimate: the temperature at which the order spreads across the finite sample that was simulated, or across one of its layers. Whether and where the real crystal orders would depend on its anisotropy and on quantum fluctuations, which are left out.", "The magnons are from linear spin-wave theory without anisotropy, and some spins twist almost freely, at least in one direction, so no stiffness is given for the long waves.", "With the same couplings, quantum spins that all had one S would have mean-field and Curie–Weiss temperatures (S + 1)/S times as large as these classical ones. But the model's moments differ in size, and if the real spins do too, no such factor holds.", "The remaining notes are on the crystal's structure and ground state.", "The crystal's relaxation began in space group P-31c with 18 atoms in the primitive cell, and didn't keep that symmetry.", "The magnetic order is undecided, since the lowest states are too close to rank with confidence."]}, "run_times": {"this_property": ["r²SCAN+U+rVV10 single point, 16 runs (spin-polarised): from 5 s (18 atoms, 16 k-points) to 63 s (36 atoms, 8 k-points) on 16 vCPUs, summing to 8.3 min.", "UppASD, classical Heisenberg Monte Carlo temperature scan with the model's ground state and spin waves (4 spins and 16 couplings per cell, supercells of some thousands of spins): 28 s on 16 vCPUs (Intel Xeon).", "Together these used 2.3 vCPU-hours."]}}